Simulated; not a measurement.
{"formula": "Ag3NbS4", "space_group": "P-43m", "property": "point defect", "of": {"defect": "Nb vacancy"}, "method": {"name": "r²SCAN+rVV10 supercell at one k-point, searched from several starting structures in PBEsol, corrected for its size, and set against HSE06's band edges", "program": "VASP 6.6.1, with our DFT code for the band edges and the permittivity, and pydefect 0.10.1 for the correction"}, "notes": ["Charges from +3 to −5 were calculated, in a supercell of 48 atoms whose images lie 10.4 Å apart. There, at one mean-value k-point, away from Γ, VASP relaxed 55 defect structures with PBEsol, and then, with r²SCAN+rVV10, the best at each charge that the defect held. A relaxation stops, often at its first step in the second functional, once it is predicted to gain under 4 meV more in the first or 8 meV in the second, and that gain is counted. One that runs out of steps may have up to 50 meV left. The size correction (after Kumagai and Oba) uses a static permittivity of 5.2.", "Each charge's spin was chosen at a k-point that splits degenerate levels, and in PBEsol unless another came close there, so a higher one may be the true one. Only the nearest neighbours are listed, so longer bonds may be left out.", "The remaining notes are on the crystal's structure and ground state.", "r²SCAN+rVV10 puts Cu's and Ag's filled d levels too high, so such a compound's gap is typically 0.6 to 1.1 eV too narrow, and can close."], "caution": "Some of these results are doubtful; see the notes after them.", "structure": {"cell": {"a": 5.988}, "sites": [["Ag", "3c", 0, 0.5, 0.5], ["Nb", "1b", 0.5, 0.5, 0.5], ["S", "4e", 0.2741, 0.2741, 0.2741]], "relaxed_in": "r²SCAN+rVV10", "starting_structure": "a calculated one, made by putting other elements into a structure from the Materials Project or the Crystallography Open Database and relaxing it with the learned potential PET-OMat"}, "values": {"stable_charges": null, "transition_levels": null, "formation_energy_with_fermi_level_at_valence_band_top_eV": null, "formation_energy_with_fermi_level_in_mid_gap_eV": null}, "ground_state": {"method": "r²SCAN+rVV10", "program": "our DFT code", "energy_above_hull_meV_per_atom": 41, "magnetic_order": "none"}, "notes_on_the_results": {"notes": ["The band edges are HSE06's, by our DFT code, 2.6 eV apart. Aligned by the mean electrostatic potential, HSE06's valence-band top lies 0.41 eV below r²SCAN+rVV10's, and its conduction-band bottom 0.31 eV above r²SCAN+rVV10's, whose gap is 1.84 eV with the supercell's settings. Unless it is said below, a deep level stays put while those edges move, so its depth changes by that edge's shift.", "The defect's levels aren't settled, since at a charge of +2 and +1 the whole cell rearranged. Started from the same rearrangement, the perfect supercell gains nothing that matters in PBEsol, so the rearrangement is the defect's own, and reaches too far for this cell.", "The study goes on without counting those runs of the defect, so none of the numbers below is settled. That leaves no calculated state at a charge of +2 and +1, though one there may be stable. It may lie far lower, so any formation energy below may be far too high, and any charge beyond those that were calculated is a guess. As the Fermi level rises through the gap, the defect's charge goes from 0 to −1, then −3, then −4. (0/−1) lies 1.12 eV above the valence-band top and 1.43 eV below the conduction-band bottom. (−1/−3) lies 2.25 eV above the valence-band top and 0.31 eV below the conduction-band bottom. It takes more than one electron at once, but there the charge −2 lies 0.05 eV higher, so near that a negative U isn't shown. (−3/−4) lies 2.40 eV above the valence-band top and 0.15 eV below the conduction-band bottom.", "At a charge of −4, with one unpaired electron, its 4 nearest S (at first 2.34 Å away) move about 0.55 Å outwards. At a charge of −3, with two unpaired electrons and 75% of the atoms' spin on three S and four Ag, one Ag atom nearby moves 1.0 Å towards the site, and then has 2 S at 2.36 to 2.42 Å and 2 Ag at 2.79 Å, while 4 other Ag atoms move 0.5 to 0.9 Å towards the site. At a charge of −1, one S atom nearby moves 1.7 Å towards the site, and then has 2 S at 2.08 Å, while one other S atom moves 1.4 Å away from the site. At a charge of 0, with one unpaired electron and 39% of the atoms' spin on one S and one Ag, one S atom nearby moves 1.7 Å towards the site, and then has 2 S at 2.05 Å, while one other S atom moves 1.1 Å away from the site.", "Formation energy, not settled: 2.21 eV with the Fermi level in mid-gap (2.36 eV at the valence-band top and 0.15 eV at the conduction-band bottom), under the conditions of growth that favour the defect most, with a chemical potential, counted from the element at 0 K, of −3.70 eV for Nb, in equilibrium with solid Ag₂S from the Materials Project, solid AgNbS₃ (structure by analogy) and solid AgS₂ (structure by analogy). Under the conditions that favour it least, it costs 0.46 eV more. These energies put the crystal 41 meV per atom above its competing phases of other formulas, so it is taken as level with them, which narrows the chemical potentials' range or fixes them.", "At a charge of 0 the defect can capture an electron from the conduction-band bottom, which frees 1.43 eV. Its luminescence isn't settled, since its levels aren't, so these numbers are only for information. The atoms then move, by 5.1 amu^½ Å in mass-weighted distance, and give 0.21 eV to phonons, so the emission peaks at 1.22 eV. Of that relaxation, 0.05 eV is the correction for the cell's size, mostly for the ions' polarisation beyond it. The motion and its forces are only those within the cell. By the forces that set off that motion, the phonons' mean energy is 26 meV, and so the Huang–Rhys factor is 8.2. That makes the band 0.17 eV wide at half its height in the cold, and 0.26 eV at 300 K. The two states' parabolas cross 1.8 eV up, which is the classical barrier to capture without light. Any error in HSE06's gap passes into these energies.", "At a charge of −3 or above, the vacancy's holes can bond the anions around it in many ways. So further starting structures brought those anions together, or moved one towards the empty site. The most promising new structures, if any, were also relaxed in r²SCAN+rVV10, and count where it finds them clearly lower. A still lower one isn't ruled out. That near the conduction-band bottom, and at so high a charge, (−3/−4) may not lie in the gap at all, given the error of the correction for the cell's size.", "These further numbers aren't settled. States at a charge of +2 and +1 aren't counted, since the whole cell rearranged. If they are counted, then by r²SCAN+rVV10's own states, at +3, +2, +1, 0, −1, −2, −3, −4 and −5, the uncounted state at a charge of +2 misses being stable by 0.30 eV, and the uncounted state at a charge of +1 misses being stable by 0.25 eV. At a charge of 0 the search for a trapped hole found one that is bound by 1.21 eV, but only 24% of it lies on its leading atom. The distortion that traps the hole costs 0.26 eV, so that its light would peak at 1.09 eV."], "on_the_method": {"known_error": "This sort of defect wasn't checked systematically, but donors' levels deeper than 0.1 eV were 0.4 eV from measured ones on average, and anion vacancies' 0.6 eV; formation energies were 0.5 eV off for Schottky and Frenkel pairs, nearly all in halides, and a like calculation of neutral oxygen vacancies was 0.8 eV off."}}, "run_times": {"this_property": ["Our DFT code, r²SCAN single point, 2 runs (8 atoms): 8 s (54 k-points) and 12 s (256 k-points) on 4 vCPUs (AMD EPYC).", "Our DFT code, r²SCAN single point with band energies, 2 runs (8 atoms, 54 k-points): 11 s (bands at 19 k-points) and 13 s (bands at 13 k-points) on 4 vCPUs (AMD EPYC).", "Our DFT code, HSE06 single point with band energies (8 atoms, 54 k-points, bands at 2 k-points): 43 s on 16 vCPUs (AMD EPYC).", "Our DFT code, r²SCAN single point with band energies (8 atoms, 5×5×5 k-mesh, bands at 4 k-points): 6 s on 4 vCPUs (Intel Xeon).", "Our DFT code, r²SCAN DFPT Γ-point phonons, permittivity and Born charges with their ground state (8 atoms, 5×5×5 k-mesh, further k-points of its own for the field's response): 26 s on 16 vCPUs (AMD EPYC).", "pydefect, finite-size charge corrections, 73 runs: 2 to 5 s each on 4 vCPUs (AMD EPYC), summing to 3.5 min.", "Its runs, timed or not, include those on the perfect crystal, and any on an element, but not those behind its hull of competing phases."]}}